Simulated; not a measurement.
{"formula": "RbTiSnCl6", "space_group": "C2", "property": "Bader charges", "method": {"name": "r²SCAN+U+rVV10 (U = 1.4 eV on Ti), with Bader's analysis of the density", "program": "our DFT code", "known_error": "In our tests on over 100 crystals, our DFT code's and VASP's mean charges of an element differed by 0.01 e in the median, and by about 0.3 e at most, in perchlorates, where our DFT code's match a calculation with all the electrons."}, "notes": ["A Bader charge is not an oxidation state: in a salt it's usually smaller, and in an alloy it also counts how the atoms share the space.", "Our own script averages the atoms' charges, and gives any maximum of the density on a bond between two like atoms of a non-metal or metalloid to those atoms.", "The values leave out spin–orbit coupling.", "The remaining notes are on the crystal's structure and ground state.", "In our tests on five chlorides and bromides, the gap in r²SCAN with a U was up to 1.5 eV too narrow.", "r²SCAN+U+rVV10 can choose the wrong magnetic order, or give one to a crystal that really has none.", "A U can give moments to a compound with one d electron that really has none, as it does the metal SrVO₃, and VO₂, whose ions really pair.", "With a U, an order of the d orbitals can distort a crystal far more than it really does."], "caution": "The crystal's structure or ground state is in some doubt; see the notes after the results.", "structure": {"cell": {"a": 7.476, "b": 11.04, "c": 6.639, "beta": 92.71}, "sites": [["Rb", "2a", 0, 0, 0], ["Ti", "2b", 0, 0.3364, 0.5], ["Sn", "2b", 0, 0.6895, 0.5], ["Cl", "4c", 0.1457, 0.5022, 0.7008], ["Cl", "4c", 0.1793, 0.1888, 0.703], ["Cl", "4c", 0.2228, 0.3307, 0.2539]], "relaxed_in": "r²SCAN+U+rVV10 (U = 1.4 eV on Ti)", "starting_structure": "a calculated one from the Alexandria database"}, "values": {"mean_charges_e": {"Rb": 0.89, "Ti": 1.93, "Sn": 1.35, "Cl": -0.69}, "mean_basin_volumes_Å3": {"Rb": 29.0, "Ti": 9.7, "Sn": 24.1, "Cl": 33.0}}, "ground_state": {"method": "r²SCAN+U+rVV10", "program": "our DFT code", "energy_above_hull_meV_per_atom": 49, "magnetic_order": "ferromagnetic", "kind_of_order_is_decided_in_this_method": false}, "notes_on_the_results": {"notes": ["The basins leave out 5% of the cell, where the density is under 0.001 electrons per bohr³.", "The remaining notes are on the crystal's structure and ground state.", "The crystal's relaxation moved far from the starting structure.", "The crystal's relaxation began in space group P312 with 9 atoms in the primitive cell, and didn't keep that symmetry.", "The magnetic order is undecided, since the lowest states are too close to rank with confidence."]}, "run_times": {"this_property": ["Our DFT code, r²SCAN+U+rVV10 single point with Bader charges (9 atoms, 192 k-points, spin-polarised): 55 s on 16 vCPUs (Intel Xeon)."]}}